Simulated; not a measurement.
{"formula": "AuPS2", "space_group": "Pm", "property": "spin–orbit splittings at the band edges", "method": {"name": "r²SCAN with spin–orbit coupling", "program": "dft", "known_error": "In our tests on 11 semiconductors with no atom heavier than tellurium, r²SCAN's split-off energies were typically 5% under the measured ones (in Carrier and Wei, arXiv:cond-mat/0403409), while its gaps are usually too narrow, and its spin splittings have had only one test against measurement (Sakano et al., arXiv:1205.3005)."}, "notes": ["The bands, and so the gap, were made self-consistent with spin–orbit coupling, with no atom moved.", "Coordinates of k are in the reciprocal axes of the conventional cell."], "caution": "The crystal's structure or ground state is in some doubt; see the notes after the results.", "structure": {"cell": {"a": 5.527, "b": 3.224, "c": 5.314, "beta": 112.23}, "sites": [["Au", "1a", 0, 0, 0], ["P", "1a", 0.3426, 0, 0.866], ["S", "1a", 0.6802, 0, 0.1903], ["S", "1b", 0.3376, 0.5, 0.5914]], "relaxed_in": "r²SCAN+rVV10", "starting_structure": "a calculated one from the Alexandria database"}, "values": {"r²SCAN_gap_without_the_coupling_eV": 0.84, "r²SCAN_gap_with_the_coupling_eV": 0.8, "valence_top_at": "near k = (0.47, 0, −0.24)", "conduction_bottom_at": "near k = (0.21, 0, −0.44)", "valence_spin_splitting_meV": 10, "conduction_spin_splitting_meV": 59}, "ground_state": {"method": "r²SCAN+rVV10", "program": "dft", "energy_above_hull_meV_per_atom": 23, "magnetic_order": "none"}, "notes_on_the_results": {"notes": ["Without the coupling, neither edge is a threefold level that lies clear of the other bands, so no split-off energy is given.", "Spins at the valence edge: the band's two branches lie 10 meV apart, with their spins along [0 1 0]. The edge is a valley away from the k-points at which time reversal makes them meet, so it has no linear coefficient. Of such points the band comes nearest to the edge at the zone-boundary point k = (0.5, 0, −0.5), 11 meV lower, near which its branches part by 2αk, with α of 0.13 eV Å along [0 1 0], 0.06 roughly along [2 0 1], and next to nothing at right angles to both.", "Spins at the conduction edge: the band's two branches lie 59 meV apart, with their spins along [0 1 0]. The edge is a valley away from the k-points at which time reversal makes them meet, so it has no linear coefficient. Of such points the band comes nearest to the edge at the zone-boundary point k = (0.5, 0.5, 0), 122 meV higher, near which its branches part by 2αk, with α of 0.10 eV Å along [0 1 0], 0.06 along [2 0 1], and next to nothing at right angles to both.", "The remaining notes are on the crystal's structure and ground state.", "At its size, the gap in r²SCAN+rVV10 is typically 20 to 40% too narrow, by our tests, and can be under half the real one."]}, "run_times": {"this_property": ["r²SCAN single point, 2 runs (4 atoms): 7 s (96 k-points) and 11 s (440 k-points) on 4 vCPUs (AMD EPYC).", "r²SCAN single point with band energies, 3 runs (4 atoms, 240 k-points): from 8 s (bands at 23 k-points) to 15 s (bands at 403 k-points) on 4 vCPUs (AMD EPYC), summing to 33 s.", "r²SCAN+SOC single point with band energies (4 atoms, 168 k-points, with a search for the band edges over many further k-points): 21 s on 16 vCPUs (Intel Xeon).", "Together these used 9.0 vCPU-minutes."]}}